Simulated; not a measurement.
{"material": "amorphous SiO₂/largely crystalline HfO₂ with an oxide layer of Tl, at 3.6×10¹⁴ cations/cm²", "family": "thinner and thicker dipole layers between amorphous silica and largely crystalline hafnia", "design": {"dopant": "Tl", "codopant": null, "share": 50, "cations": 4}, "added_cations_1e14_per_cm2": {"Tl": 3.63}, "method": "Learned potentials made this structure. NEP89 quenched the two films, and PET-MAD relaxed them, and then, with every mass set to 25 u, melted the middle of the stack at 5000 K, held it at 3200 K for 4.5 ps, cooled it to 1400 K in 9 ps and then to 100 K, and relaxed it. r²SCAN at 500 eV (PAW, Γ point, dipole correction) then relaxed it for up to 12 steps, towards 0.12 eV/Å. Atoms tagged 0 stayed where the potentials put them, and those tagged 2 moved as one body. The undoped stacks' and crystalline oxides' values were calculated beforehand in the DFT code, with the same PAW files. A threshold shift is the vacuum step of a blank, which is the same stack with a layer of HfO₂, less this stack's. The blank's layer has as many cations as this one. What HSE06 adds to the blank is taken from a blank with eight. No cell was tested for whether bonds still join the silica to the hafnia.", "check_against_measurements": "At this dose the method failed its check. With La, Al and Y, mean shifts from the blank were 0.165 V off, where predicting no shift gives 0.166, though the three came out in the measured order. From the stack with no layer, which wasn't the check's zero, they were 0.05 V off. The measured values were interpolated or scaled from other doses, and the other elements and quantities are unchecked at this one. No measured shift was compared for Tl.", "limits": "There is no silicon channel, gate metal or fixed charge, and the layer was put at the interface by hand. The potentials have no explicit long-range electrostatics. PET-MAD's energies favour large dipoles more than r²SCAN's do, so it probably exaggerates differences between layers. The slab's free faces can set its gap. The melt's height is fixed by an assumed volume for each oxide, which the added thickness mostly repeats.", "note": "This is one small glass. Its step scatters from glass to glass by 0.6 to 1.2 V, depending on the layer, so only the mean of many is a prediction. A state's shares are as the DFT code divides it among the atoms, and another division would give other shares.", "zero_of_the_shifts": "The blank only adds HfO₂ to HfO₂, which should shift nothing, yet its vacuum step lies 0.21 ± 0.05 V from that of the stack with no layer, for an unknown cause. So the zero of these shifts is unsure by about that much, and those from the blank were mostly more negative than the measured ones.", "threshold_shift_of_all_cells_V": {"mean": -0.675, "standard_error": 0.078, "cells": 127, "mean_from_the_stack_with_no_layer": -0.463}, "r2SCAN": {"vacuum_step_hafnia_less_silica_eV": 0.362, "slab_gap_eV": 3.32, "highest_filled_state_shares": {"O": 0.69, "Si": 0.0, "Hf": 0.06, "Tl": 0.24}, "lowest_empty_state_shares": {"O": 0.53, "Si": 0.17, "Hf": 0.07, "Tl": 0.24}, "threshold_shift_V": -2.244, "largest_force_left_eV_per_angstrom": 0.106, "dopants": {"Tl": {"effective_coordination_number": 3.48, "oxygen_bond_angstrom": 2.644, "share_of_its_oxygens_on_Si": 0.5, "share_of_its_oxygens_on_Hf": 0.62}}, "Si_O_Si_bridges": 46, "oxygens_on_one_Si": 4, "O_O_bonds": 0}, "structure_from_the_learned_potentials": {"cell_angstrom": [10.5, 10.5, 28.0], "elements": "O O Si O O O O Si O O O Si O O O Si O Si Si O O O O O O O Si O Si Si O O O Si O O Si O Si O Si O O O O Si O O Si O Si O O O O Si O O Si O O Si Si O O Si Si O Si Si O O O Hf O Hf O Hf Hf Hf Hf Hf O O O O O Hf O O O O O O O Hf O Hf O Hf O Hf O O Hf O Hf O Hf O O O Hf O O O O Hf O O O O O Hf O Hf Hf O O O Hf O Hf O O O O Hf O Hf O O O O Tl O O Tl Tl Tl", "tags": "011101100111100111110100110110010101000001100110000011000111101100001101111222121222221211121211222122211122121111222122121211211211111122222121111111", "positions_angstrom": [[8.967, 6.445, 8.318], [9.948, 10.308, 12.822], [1.416, 3.348, 12.159], [5.005, 6.856, 9.818], [9.405, 0.626, 8.204], [8.481, 5.914, 12.614], [9.368, 4.894, 10.48], [9.169, 3.607, 6.449], [5.308, 5.463, 5.491], [5.247, 3.293, 13.183], [8.138, 8.534, 12.702], [7.649, 7.175, 11.996], [3.709, 7.85, 11.842], [7.286, 8.563, 8.082], [1.901, 3.538, 7.731], [0.727, 0.331, 11.952], [8.33, 0.024, 10.797], [2.026, 4.353, 9.134], [9.524, 10.37, 9.63], [2.876, 9.478, 9.853], [4.008, 9.13, 7.571], [3.644, 4.668, 9.225], [6.119, 5.39, 7.923], [0.86, 5.498, 8.992], [4.626, 10.423, 11.522], [7.306, 0.379, 13.379], [3.455, 10.267, 8.567], [0.205, 4.328, 12.67], [3.334, 9.385, 11.398], [6.698, 5.622, 6.371], [3.082, 10.198, 5.409], [0.384, 0.325, 10.374], [2.336, 0.606, 7.743], [8.357, 10.115, 12.411], [7.866, 4.524, 6.024], [0.899, 1.846, 12.398], [9.377, 0.523, 6.578], [7.292, 7.122, 6.016], [1.704, 3.716, 6.129], [3.676, 7.601, 5.276], [1.979, 0.696, 6.148], [2.045, 9.907, 12.271], [6.078, 6.97, 12.334], [3.804, 6.419, 7.455], [4.608, 0.813, 9.089], [3.925, 2.817, 14.068], [5.98, 2.5, 10.806], [8.884, 2.026, 6.125], [8.414, 7.812, 8.993], [9.402, 3.874, 8.035], [4.685, 5.792, 8.646], [0.396, 0.261, 6.0], [1.647, 3.678, 10.577], [2.648, 3.446, 13.222], [2.661, 4.949, 5.566], [9.754, 5.168, 8.94], [0.123, 4.007, 5.767], [0.308, 6.871, 11.852], [4.864, 3.488, 11.623], [4.512, 5.079, 11.58], [7.757, 7.367, 10.404], [7.172, 8.71, 6.448], [9.943, 5.556, 11.869], [3.702, 2.378, 11.181], [8.358, 9.813, 6.079], [4.127, 9.036, 5.954], [3.829, 6.07, 5.872], [2.122, 2.226, 5.572], [4.793, 6.689, 11.408], [4.81, 1.298, 10.613], [5.762, 9.239, 5.782], [9.646, 8.801, 9.27], [7.451, 4.482, 19.061], [7.494, 3.283, 17.363], [3.945, 9.712, 19.058], [3.883, 9.473, 21.19], [0.381, 5.592, 22.67], [2.13, 1.636, 22.293], [3.798, 8.409, 17.452], [7.378, 4.229, 21.2], [3.668, 3.361, 17.383], [2.131, 6.889, 22.298], [9.121, 5.639, 20.718], [7.383, 8.037, 22.724], [9.119, 0.388, 20.707], [0.381, 8.035, 22.72], [6.676, 2.076, 15.743], [0.38, 4.226, 21.195], [9.46, 9.84, 16.982], [2.146, 7.282, 17.004], [7.382, 9.773, 19.038], [5.634, 8.359, 20.909], [5.282, 10.079, 16.701], [2.13, 5.638, 20.714], [3.77, 4.519, 19.048], [0.415, 8.49, 17.45], [7.378, 2.784, 22.722], [7.38, 9.475, 21.19], [9.127, 3.113, 20.906], [9.086, 5.98, 18.487], [9.13, 8.359, 20.906], [0.379, 9.474, 21.191], [7.375, 0.342, 22.664], [0.372, 7.062, 18.935], [5.621, 5.895, 18.493], [0.369, 1.734, 18.926], [9.126, 1.638, 22.292], [5.629, 3.112, 20.908], [2.142, 0.65, 18.547], [5.632, 5.641, 20.716], [3.856, 7.05, 18.948], [2.01, 2.091, 17.066], [0.331, 3.207, 17.543], [5.643, 4.24, 17.252], [3.882, 0.339, 22.663], [2.132, 3.109, 20.903], [0.381, 2.782, 22.715], [9.123, 0.536, 18.511], [5.628, 0.389, 20.704], [3.881, 8.034, 22.72], [4.085, 1.7, 18.465], [2.131, 8.359, 20.906], [7.309, 6.935, 18.36], [5.632, 6.888, 22.303], [3.916, 3.638, 15.409], [5.938, 0.518, 15.008], [5.628, 1.635, 22.293], [9.542, 7.146, 16.813], [9.13, 4.509, 17.041], [0.372, 0.341, 22.663], [5.714, 0.38, 18.632], [7.203, 1.74, 18.577], [2.076, 5.935, 18.644], [0.411, 9.748, 19.081], [1.99, 4.591, 17.12], [0.349, 4.504, 19.083], [7.377, 5.592, 22.68], [9.129, 6.889, 22.302], [3.877, 2.781, 22.722], [3.881, 4.226, 21.197], [2.128, 0.386, 20.71], [9.202, 2.049, 17.058], [3.88, 5.591, 22.672], [2.158, 9.76, 17.106], [8.086, 3.03, 13.606], [5.062, 7.021, 16.732], [4.215, 1.233, 14.311], [7.596, 8.288, 16.166], [0.485, 7.875, 13.937], [3.483, 6.085, 14.932]]}, "structure_after_r2SCAN": {"cell_angstrom": [10.5, 10.5, 28.0], "elements": "O O Si O O O O Si O O O Si O O O Si O Si Si O O O O O O O Si O Si Si O O O Si O O Si O Si O Si O O O O Si O O Si O Si O O O O Si O O Si O O Si Si O O Si Si O Si Si O O O Hf O Hf O Hf Hf Hf Hf Hf O O O O O Hf O O O O O O O Hf O Hf O Hf O Hf O O Hf O Hf O Hf O O O Hf O O O O Hf O O O O O Hf O Hf Hf O O O Hf O Hf O O O O Hf O Hf O O O O Tl O O Tl Tl Tl", "tags": "011101100111100111110100110110010101000001100110000011000111101100001101111222121222221211121211222122211122121111222122121211211211111122222121111111", "positions_angstrom": [[8.967, 6.445, 8.318], [9.982, 10.352, 12.82], [1.477, 3.384, 12.163], [5.02, 6.87, 9.795], [9.405, 0.626, 8.204], [8.558, 6.013, 12.618], [9.364, 4.905, 10.478], [9.169, 3.607, 6.449], [5.308, 5.463, 5.491], [5.336, 3.362, 13.179], [8.086, 8.645, 12.693], [7.681, 7.247, 12.009], [3.75, 7.849, 11.823], [7.286, 8.563, 8.082], [1.901, 3.538, 7.731], [0.77, 0.358, 11.958], [8.36, 0.076, 10.794], [2.026, 4.355, 9.136], [9.547, 10.383, 9.642], [2.892, 9.47, 9.849], [4.008, 9.13, 7.571], [3.636, 4.679, 9.206], [6.119, 5.39, 7.923], [0.86, 5.498, 8.992], [4.646, 10.422, 11.518], [7.387, 0.573, 13.379], [3.455, 10.267, 8.567], [0.252, 4.367, 12.638], [3.358, 9.38, 11.393], [6.698, 5.622, 6.371], [3.082, 10.198, 5.409], [0.414, 0.342, 10.376], [2.336, 0.606, 7.743], [8.38, 10.22, 12.425], [7.866, 4.524, 6.024], [0.998, 1.869, 12.405], [9.377, 0.523, 6.578], [7.292, 7.122, 6.016], [1.704, 3.716, 6.129], [3.676, 7.601, 5.276], [1.979, 0.696, 6.148], [2.075, 9.91, 12.264], [6.117, 6.972, 12.327], [3.804, 6.419, 7.455], [4.608, 0.813, 9.089], [3.995, 3.045, 14.117], [6.023, 2.469, 10.796], [8.884, 2.026, 6.125], [8.414, 7.812, 8.993], [9.402, 3.874, 8.035], [4.685, 5.792, 8.646], [0.396, 0.261, 6.0], [1.671, 3.666, 10.564], [2.71, 3.569, 13.211], [2.661, 4.949, 5.566], [9.754, 5.168, 8.94], [0.123, 4.007, 5.767], [0.375, 6.893, 11.771], [4.943, 3.48, 11.621], [4.602, 5.068, 11.51], [7.769, 7.397, 10.409], [7.172, 8.71, 6.448], [9.987, 5.601, 11.84], [3.748, 2.394, 11.194], [8.358, 9.813, 6.079], [4.127, 9.036, 5.954], [3.829, 6.07, 5.872], [2.122, 2.226, 5.572], [4.84, 6.688, 11.392], [4.833, 1.298, 10.615], [5.762, 9.239, 5.782], [9.643, 8.813, 9.26], [7.56, 5.055, 19.056], [7.604, 3.841, 17.381], [4.063, 10.305, 19.081], [4.015, 10.077, 21.207], [0.514, 6.196, 22.687], [2.262, 2.241, 22.31], [3.927, 8.978, 17.487], [7.511, 4.833, 21.217], [3.809, 3.912, 17.378], [2.264, 7.493, 22.315], [9.254, 6.243, 20.735], [7.516, 8.641, 22.742], [9.251, 0.992, 20.724], [0.513, 8.639, 22.738], [6.775, 2.436, 15.784], [0.513, 4.83, 21.212], [9.584, 10.389, 17.011], [2.276, 7.847, 17.018], [7.518, 10.359, 19.049], [5.766, 8.963, 20.926], [5.41, 10.537, 16.778], [2.262, 6.242, 20.732], [3.92, 5.095, 19.041], [0.556, 9.065, 17.494], [7.511, 3.388, 22.74], [7.513, 10.079, 21.207], [9.26, 3.717, 20.923], [9.225, 6.544, 18.507], [9.262, 8.963, 20.923], [0.512, 10.078, 21.208], [7.508, 0.946, 22.681], [0.51, 7.649, 18.969], [5.753, 6.45, 18.508], [0.488, 2.327, 18.936], [9.259, 2.242, 22.309], [5.761, 3.716, 20.926], [2.272, 1.227, 18.571], [5.764, 6.245, 20.733], [3.995, 7.634, 18.98], [2.136, 2.655, 17.089], [0.458, 3.77, 17.555], [5.767, 4.807, 17.203], [4.015, 0.943, 22.68], [2.265, 3.713, 20.92], [0.513, 3.386, 22.732], [9.243, 1.111, 18.528], [5.76, 0.993, 20.722], [4.014, 8.638, 22.737], [4.23, 2.276, 18.455], [2.263, 8.963, 20.923], [7.445, 7.497, 18.35], [5.765, 7.492, 22.32], [4.041, 3.998, 15.367], [6.05, 0.858, 15.063], [5.761, 2.239, 22.31], [9.711, 7.691, 16.824], [9.238, 5.068, 17.061], [0.505, 0.946, 22.68], [5.848, 0.952, 18.672], [7.33, 2.325, 18.608], [2.214, 6.504, 18.658], [0.543, 10.348, 19.099], [2.153, 5.163, 17.106], [0.49, 5.096, 19.076], [7.51, 6.196, 22.697], [9.262, 7.493, 22.319], [4.01, 3.385, 22.739], [4.013, 4.83, 21.214], [2.26, 0.99, 20.727], [9.322, 2.61, 17.052], [4.013, 6.195, 22.689], [2.283, 10.329, 17.137], [8.344, 3.123, 13.794], [5.172, 7.558, 16.745], [4.255, 1.473, 14.442], [7.762, 8.796, 16.187], [0.58, 7.844, 13.958], [3.706, 6.553, 15.024]]}, "run_times": ["melt and quench of 2 cells with the learned potential PET-MAD, 64 runs (150 atoms): 1,851 to 4,333 s each on 4 vCPUs (AMD EPYC, Intel Xeon).", "r²SCAN relaxation, 127 runs (150 atoms): 107 to 1,980 s each on 16 vCPUs (AMD EPYC, Intel Xeon).", "HSE06 single point, 4 runs (150 atoms): 478 to 861 s each on 16 vCPUs (AMD EPYC, Intel Xeon)."]}